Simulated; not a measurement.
{"formula": "LiSbO3", "space_group": "Pnna", "property": "electric field gradients and quadrupole couplings", "method": {"name": "r²SCAN", "program": "dft", "known_error": "In our tests on 74 crystals, 83 quadrupole couplings of various elements lay typically 10% from the measured ones, and within 25% four times in five, though small ones can be far off."}, "notes": ["The gradients are for atoms at rest. Vzz is the tensor's principal value of largest size. A coupling is the size of eQVzz/h, for the isotope's tabulated quadrupole moment Q (Stone, IAEA, INDC(NDS)-0833, 2021). A site's number counts its element's sites in the structure's order.", "Spin–orbit coupling is left out, which can move the gradients at and beside Sb. In our tests it moved some heavy elements' by next to nothing, and Bi's in Bi₂Se₃ by over half.", "The remaining notes are on the crystal's structure and ground state.", "The gap in r²SCAN is typically 20 to 30% too narrow, by our tests."], "caution": "Some of these results are doubtful; see the notes after them.", "structure": {"cell": {"a": 5.197, "b": 4.892, "c": 8.522}, "sites": [["Li", "4c", 0.25, 0, 0.1919], ["Sb", "4c", 0.25, 0, 0.5948], ["O", "4d", 0.5915, 0.25, 0.25], ["O", "8e", 0.0752, 0.2071, 0.4192]], "relaxed_in": "r²SCAN", "starting_structure": "a measured one from the Crystallography Open Database"}, "values": {"sites": {"Li": {"Vzz_1e21_V_per_m2": -0.126, "asymmetry": 0.03, "isotope": "7Li", "quadrupole_coupling_size_MHz": 0.122, "highest_NQR_line_MHz": 0.061}, "Sb": {"Vzz_1e21_V_per_m2": -5.56, "asymmetry": 0.33, "Vzz_axis": "at 16° to its shortest bond (to O)", "isotope": "121Sb", "quadrupole_coupling_size_MHz": 73.0, "highest_NQR_line_MHz": 21.5}, "O1": {"Vzz_1e21_V_per_m2": 11.1, "asymmetry": 0.76, "isotope": "17O", "quadrupole_coupling_size_MHz": 6.84, "highest_NQR_line_MHz": 1.88}, "O2": {"Vzz_1e21_V_per_m2": -9.1, "asymmetry": 0.94, "isotope": "17O", "quadrupole_coupling_size_MHz": 5.63, "highest_NQR_line_MHz": 1.51}}}, "ground_state": {"method": "r²SCAN", "program": "dft", "energy_above_hull_meV_per_atom": 0, "magnetic_order": "none"}, "notes_on_the_results": {"notes": ["By Löwdin's projections, Sb's p orbital along the axis of Vzz holds 0.58 electrons, and the two across it 0.59 each on average. These counts move charge from anions to cations, so they compare only between sites with like neighbours, and to about 0.03 electron. In our tests an imbalance of under 0.2 electron followed the gradient poorly.", "Where the asymmetry is near 1, Vzz's sign and axis say little."]}, "run_times": {"this_property": ["r²SCAN single point with electric field gradients (20 atoms, 180 k-points): 17 s on 4 vCPUs (AMD EPYC).", "r²SCAN single point (20 atoms, 180 k-points): 24 s on 4 vCPUs (AMD EPYC).", "Together these used 2.7 vCPU-minutes."]}}